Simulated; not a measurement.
{"formula": "La2Ni3GaSn4", "space_group": "P-4m2", "property": "electric field gradients and quadrupole couplings", "method": {"name": "r²SCAN", "program": "our DFT code", "known_error": "In our tests on 74 crystals, 83 quadrupole couplings of various elements lay typically 10% from the measured ones, and within 25% four times in five, though small ones can be far off."}, "notes": ["The gradients are for atoms at rest. Vzz is the tensor's principal value of largest size. A coupling is the size of eQVzz/h, for the isotope's tabulated quadrupole moment Q (Stone, IAEA, INDC(NDS)-0833, 2021). A site's number counts its element's sites in the structure's order.", "Spin–orbit coupling is left out, which can move the gradients at and beside Sn. In our tests it moved some heavy elements' by next to nothing, and Bi's in Bi₂Se₃ by over half."], "caution": "Some of these results are doubtful; see the notes after them.", "structure": {"cell": {"a": 4.471, "c": 10.508}, "sites": [["La", "2g", 0, 0.5, 0.2503], ["Ni", "1a", 0, 0, 0], ["Ni", "2g", 0, 0.5, 0.6208], ["Ga", "1b", 0.5, 0.5, 0], ["Sn", "1c", 0.5, 0.5, 0.5], ["Sn", "1d", 0, 0, 0.5], ["Sn", "2g", 0, 0.5, 0.8595]], "relaxed_in": "r²SCAN", "starting_structure": "a calculated one from the Alexandria database"}, "values": {"sites": {"La": {"Vzz_1e21_V_per_m2": 4.74, "asymmetry": 0.95, "isotope": "139La", "quadrupole_coupling_size_MHz": 23.6, "highest_NQR_line_MHz": 4.57}, "Ni1": {"Vzz_1e21_V_per_m2": -2.16, "asymmetry": 0.0, "isotope": "61Ni", "quadrupole_coupling_size_MHz": 8.46, "highest_NQR_line_MHz": 4.23}, "Ni2": {"Vzz_1e21_V_per_m2": -1.26, "asymmetry": 0.2, "isotope": "61Ni", "quadrupole_coupling_size_MHz": 4.94, "highest_NQR_line_MHz": 2.48}, "Ga": {"Vzz_1e21_V_per_m2": -5.33, "asymmetry": 0.0, "Vzz_axis": "along c", "isotope": "69Ga", "quadrupole_coupling_size_MHz": 22.0, "highest_NQR_line_MHz": 11.0}, "Sn1": {"Vzz_1e21_V_per_m2": -13.6, "asymmetry": 0.0}, "Sn2": {"Vzz_1e21_V_per_m2": -13.8, "asymmetry": 0.0}, "Sn3": {"Vzz_1e21_V_per_m2": 9.82, "asymmetry": 0.5}}}, "ground_state": {"method": "r²SCAN", "program": "our DFT code", "energy_above_hull_meV_per_atom": 73, "magnetic_order": "none"}, "notes_on_the_results": {"notes": ["By Löwdin's projections, Ga's p orbital along the axis of Vzz holds 0.81 electrons, and the two across it 0.75 each on average. These counts move charge from anions to cations, so they compare only between sites with like neighbours, and to about 0.03 electron. In our tests an imbalance of under 0.2 electron followed the gradient poorly.", "The gradient at Ni1 and Ni2 is less sure than the known error says. In our repeats of gradients over 0.3 × 10²¹ V/m² that passed our other checks, our DFT code's and VASP's sizes differed by over a quarter at 17 of 48 sites of Ni and 12 of 44 of Ir, against 4% of all others.", "At La, Ni1, Ni2, Sn1, Sn2 and Sn3, a coarser mesh of k-points may change the gradient by up to a quarter, or by 0.04 × 10²¹ V/m² where it is small.", "Where the asymmetry is near 1, Vzz's sign and axis say little."]}, "run_times": {"this_property": ["Our DFT code, r²SCAN single point with electric field gradients (10 atoms, 1,960 k-points): 38 s on 16 vCPUs (AMD EPYC).", "Our DFT code, r²SCAN single point with electric field gradients (10 atoms, 864 k-points): 66 s on 4 vCPUs (AMD EPYC).", "Our DFT code, r²SCAN single point (10 atoms, 432 k-points): 53 s on 4 vCPUs (AMD EPYC).", "Together these used 18 vCPU-minutes."]}}